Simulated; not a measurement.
{"formula": "Al2TiO5", "space_group": "Cmc2_1", "property": "Raman spectrum", "method": {"name": "harmonic modes at Γ, from force constants, Born charges and Raman tensors by perturbation theory in r²SCAN, with Placzek's formula for a powder's areas at 532 nm and 300 K, off resonance", "program": "The DFT code, with our own scripts for the modes, their symmetries and their areas", "known_error": "In our tests on 40 insulators, half of 110 measured Raman lines were met within 1.4%, and nine in ten within 7%; the line of largest area was the one that is measured strongest in 8 of 10 crystals (whose spectra we took from memory), and no efficiency was set against a measured one."}, "notes": ["Strongest means of largest area. Widths aren't calculated, and a narrow line may stand taller.", "Only a few kinds of bond are examined in naming a mode's motion, so it may also stretch others.", "Stability away from Γ wasn't calculated.", "The remaining notes are on the crystal's structure and ground state.", "In a wide-gap oxide of Ti, V, Nb, Ta, Mo or W, the gap in r²SCAN is typically 0 to 15% below the measured edge of absorption, by our tests."], "caution": "Some of these results are doubtful; see the notes after them.", "values": {"lines_allowed_by_symmetry": 45, "strongest_line_cm-1": 847, "strongest_line_percent_of_area": 12, "strongest_line_efficiency_1e-9_per_cm_per_sr": 130, "total_efficiency_1e-9_per_cm_per_sr": 1100, "lines": [{"frequency_cm-1": 127, "symmetry": "A1", "area_percent_of_strongest": 80, "kinetic_energy_and_motion": "O 68%, Ti 25%"}, {"frequency_cm-1": 150, "symmetry": "B2", "area_percent_of_strongest": 11, "kinetic_energy_and_motion": "O 56%, Ti 31%"}, {"frequency_cm-1": 171, "symmetry": "A2", "area_percent_of_strongest": 40, "kinetic_energy_and_motion": "Ti 60%, O 32%"}, {"frequency_cm-1": 181, "symmetry": "A1", "area_percent_of_strongest": 8, "kinetic_energy_and_motion": "O 47%, Al 45%"}, {"frequency_cm-1": 199, "symmetry": "A2", "area_percent_of_strongest": 6, "kinetic_energy_and_motion": "Al 50%, O 43%"}, {"frequency_cm-1": 222, "symmetry": "A1", "area_percent_of_strongest": 28, "kinetic_energy_and_motion": "O 46%, Al 37%, Ti 17%"}, {"frequency_cm-1": 229, "symmetry": "B1", "area_percent_of_strongest": 18, "kinetic_energy_and_motion": "O 97%"}, {"frequency_cm-1": 255, "symmetry": "B1", "area_percent_of_strongest": 26, "kinetic_energy_and_motion": "Ti 62%, Al 22%, O 16%"}, {"frequency_cm-1": 263, "symmetry": "B2", "area_percent_of_strongest": "<1", "kinetic_energy_and_motion": "O 46%, Al 43%"}, {"frequency_cm-1": 264, "symmetry": "A2", "area_percent_of_strongest": 40, "kinetic_energy_and_motion": "O 77%"}, {"frequency_cm-1": 287, "symmetry": "A1", "area_percent_of_strongest": 12, "kinetic_energy_and_motion": "Ti 49%, O 29%, Al 22%; stretches Ti–O"}, {"frequency_cm-1": 303, "symmetry": "B2", "area_percent_of_strongest": 2, "kinetic_energy_and_motion": "O 51%, Ti 28%, Al 21%"}, {"frequency_cm-1": 314, "symmetry": "A2", "area_percent_of_strongest": 42, "kinetic_energy_and_motion": "O 67%, Al 22%"}, {"frequency_cm-1": 333, "symmetry": "B2", "area_percent_of_strongest": 4, "kinetic_energy_and_motion": "O 61%, Al 36%"}, {"frequency_cm-1": 343, "symmetry": "B1", "area_percent_of_strongest": 3, "kinetic_energy_and_motion": "Al 55%, O 45%"}, {"frequency_cm-1": 351, "symmetry": "A1", "area_percent_of_strongest": 21, "kinetic_energy_and_motion": "O 82%; stretches Ti–O"}, {"frequency_cm-1": 352, "symmetry": "B1", "area_percent_of_strongest": 4, "kinetic_energy_and_motion": "Al 54%, O 45%"}, {"frequency_cm-1": 358, "symmetry": "B2", "area_percent_of_strongest": 5, "kinetic_energy_and_motion": "O 36%, Ti 34%, Al 29%"}, {"frequency_cm-1": 365, "symmetry": "A2", "area_percent_of_strongest": 2, "kinetic_energy_and_motion": "Al 74%, O 24%"}, {"frequency_cm-1": 391, "symmetry": "B2", "area_percent_of_strongest": "<1", "kinetic_energy_and_motion": "O 72%, Al 27%"}, {"frequency_cm-1": 417, "symmetry": "A1", "area_percent_of_strongest": 92, "kinetic_energy_and_motion": "O 60%, Al 33%; stretches Al–O"}, {"frequency_cm-1": 439, "symmetry": "A1", "area_percent_of_strongest": 8, "kinetic_energy_and_motion": "O 50%, Al 48%; stretches Al–O"}, {"frequency_cm-1": 451, "symmetry": "B2", "area_percent_of_strongest": 10, "kinetic_energy_and_motion": "O 64%, Al 34%"}, {"frequency_cm-1": 464, "symmetry": "A1", "area_percent_of_strongest": 2, "kinetic_energy_and_motion": "Al 52%, O 41%; stretches Al–O"}, {"frequency_cm-1": 467, "symmetry": "B2", "area_percent_of_strongest": "<1", "kinetic_energy_and_motion": "O 60%, Al 20%, Ti 20%; stretches Al–O"}, {"frequency_cm-1": 506, "symmetry": "A1", "area_percent_of_strongest": 3, "kinetic_energy_and_motion": "O 72%, Al 23%"}, {"frequency_cm-1": 509, "symmetry": "B2", "area_percent_of_strongest": 7, "kinetic_energy_and_motion": "O 56%, Al 38%"}, {"frequency_cm-1": 524, "symmetry": "A1", "area_percent_of_strongest": 9, "kinetic_energy_and_motion": "O 83%; stretches Al–O"}, {"frequency_cm-1": 540, "symmetry": "B2", "area_percent_of_strongest": "<1", "kinetic_energy_and_motion": "Al 48%, O 39%; stretches Al–O"}, {"frequency_cm-1": 543, "symmetry": "A1", "area_percent_of_strongest": 3, "kinetic_energy_and_motion": "O 72%, Al 19%"}, {"frequency_cm-1": 545, "symmetry": "B1", "area_percent_of_strongest": 2, "kinetic_energy_and_motion": "O 68%, Al 27%; stretches Al–O"}, {"frequency_cm-1": 549, "symmetry": "B2", "area_percent_of_strongest": "<1", "kinetic_energy_and_motion": "O 93%; stretches Al–O"}, {"frequency_cm-1": 572, "symmetry": "A2", "area_percent_of_strongest": 52, "kinetic_energy_and_motion": "O 80%, Al 17%; stretches Al–O"}, {"frequency_cm-1": 591, "symmetry": "A1", "area_percent_of_strongest": 13, "kinetic_energy_and_motion": "Al 47%, O 40%"}, {"frequency_cm-1": 628, "symmetry": "A2", "area_percent_of_strongest": 86, "kinetic_energy_and_motion": "O 82%; stretches Ti–O and Al–O"}, {"frequency_cm-1": 645, "symmetry": "A1", "area_percent_of_strongest": 10, "kinetic_energy_and_motion": "O 83%; stretches Ti–O"}, {"frequency_cm-1": 648, "symmetry": "B2", "area_percent_of_strongest": 2, "kinetic_energy_and_motion": "O 72%, Al 24%"}, {"frequency_cm-1": 689, "symmetry": "B1", "area_percent_of_strongest": 6, "kinetic_energy_and_motion": "O 94%; stretches Ti–O"}, {"frequency_cm-1": 716, "symmetry": "B2", "area_percent_of_strongest": 5, "kinetic_energy_and_motion": "O 87%; stretches Ti–O and Al–O"}, {"frequency_cm-1": 717, "symmetry": "B1", "area_percent_of_strongest": 2, "kinetic_energy_and_motion": "O 91%; stretches Al–O"}, {"frequency_cm-1": 746, "symmetry": "A1", "area_percent_of_strongest": 34, "kinetic_energy_and_motion": "O 89%; stretches Al–O"}, {"frequency_cm-1": 747, "symmetry": "A2", "area_percent_of_strongest": 25, "kinetic_energy_and_motion": "O 95%; stretches Al–O"}, {"frequency_cm-1": 819, "symmetry": "B2", "area_percent_of_strongest": "<1", "kinetic_energy_and_motion": "O 79%; stretches Al–O"}, {"frequency_cm-1": 846, "symmetry": "B2", "area_percent_of_strongest": 6, "kinetic_energy_and_motion": "O 83%; stretches Al–O"}, {"frequency_cm-1": 847, "symmetry": "A1", "area_percent_of_strongest": 100, "kinetic_energy_and_motion": "O 94%; stretches Al–O and Ti–O"}], "optical_modes_by_where_symmetry_allows_them": {"Raman": "8A2", "Raman and infrared": "15A1 + 7B1 + 15B2"}, "mean_electronic_permittivity": 3.85}, "structure": {"cell": {"a": 3.624, "b": 9.445, "c": 9.525}, "sites": [["Al", "4a", 0, 0.1422, 0], ["Al", "4a", 0, 0.1901, 0.3234], ["Ti", "4a", 0, 0.1263, 0.6311], ["O", "4a", 0, 0.0438, 0.449], ["O", "4a", 0, 0.0595, 0.1808], ["O", "4a", 0, 0.2465, 0.8238], ["O", "4a", 0, 0.307, 0.4955], ["O", "4a", 0, 0.3181, 0.1502]], "relaxed_in": "r²SCAN", "starting_structure": "a calculated one from the Alexandria database"}, "ground_state": {"method": "r²SCAN", "program": "dft", "energy_above_hull_meV_per_atom": 34, "magnetic_order": "none"}, "notes_on_the_results": {"notes": ["The line at 417 cm⁻¹ is 92% as strong as the strongest, so a small error could make them change places.", "In the vibration at 847 cm⁻¹, with the largest move of an atom taken as 0.1 Å, the first-order changes of length include −0.01 to +0.10 Å for Ti–O (1.82 to 2.16 Å long, and changing most at 1.82) and −0.11 to +0.07 Å for Al–O (1.82 to 2.05 Å long, and changing most at 1.84).", "For the three strongest lines, the sites with at least 15% of the kinetic energy are: O2 (56%) and O1 (35%) in the A1 line at 847 cm⁻¹; O5 (42%) and Al2 (19%) in the A1 line at 417 cm⁻¹; O5 (46%) and O4 (33%) in the A2 line at 628 cm⁻¹. An element's sites are numbered in the structure's order.", "Polar modes are given at their transverse frequencies, with only the Raman area that is scattered within about 15 cm⁻¹ of those. Their longitudinal and oblique waves scatter at other frequencies, up to 943 cm⁻¹, and are left out of the lines, the total and the shares.", "The remaining notes are on the crystal's structure and ground state.", "Another structure of this formula, one from the Materials Project in space group Cmcm, lies 12 meV per atom below the crystal."]}, "run_times": {"this_property": ["r²SCAN DFPT Γ-point phonons, permittivity and Born charges with their ground state (16 atoms, 80 k-points, further k-points of its own for the field's response): 36 s on 16 vCPUs (AMD EPYC).", "r²SCAN DFPT Raman tensors and χ⁽²⁾ with their ground state (16 atoms, 50 k-points, further k-points of its own for the field's response): 32 s on 16 vCPUs (AMD EPYC).", "Together these used 18 vCPU-minutes."]}}